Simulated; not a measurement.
{"material": "Hf0.25Zr0.75O2 with Gd on 6.25% of the cation sites and compensating vacancies on 1.56% of the O sites, stress-free", "series": ["Fluorite oxides with 2 Gd on cation sites and 1 anion vacancy, in a cell of 32 formula units, stress-free: the host changes", "Hf0.25Zr0.75O2 with 2 X on cation sites and 1 anion vacancy, in a cell of 32 formula units, stress-free: the element X changes", "Hf0.25Zr0.75O2 with 2n Gd on cation sites and n anion vacancies, in a cell of 32 formula units, stress-free: the number n changes"], "method": "Plane-wave PAW DFT in our DFT code, with static nuclei, in a neutral periodic cell of 32 formula units, Zr23Hf7Gd2O63. Structures were searched with the learned potential PET-MAD, which also proposed the steps, and relaxed on r²SCAN+rVV10's forces at the k-point (¼, ¼, ¼). Values in r²SCAN, PBEsol and LDA are each relaxed again in that functional, on its own lattice, and HSE06's are single points on the r²SCAN+rVV10 structures. Energies, gaps and charges are taken on four k-points that include Γ, after a search for lower electronic states, which also tries spin in the main method, and in the others if the gap is narrow. A gap is between the last filled and the first empty level there, a defect's included. The smooth cutoff is centred at 570 eV, or 510 eV in HSE06. The cell's edges are free and its angles held. The polar phase's long axis is a, its polar and spacer layers alternate along b, and its polar axis is c. Space groups are those of the pure oxides. The starting state was tested for a plateau by relaxing its atoms further, towards 0.001 eV/Å, and then its cell if they moved, and any fall of over 0.5 meV per formula unit was kept. The reversed states and any minimum on a route weren't tested so. The cations are in one fixed quasi-random arrangement. The 4f shell of Gd is held in the core. Coordinations are Hoppe's effective ones, with their weighted bond lengths. The dopants' and vacancies' sites aren't searched again in the reversed state, so it can differ in energy. Uniform reversal is a climbing elastic band on which the rows of anions along c are held in step, as is the ions' net shift along a and b. The atoms are otherwise free. A barrier is its top over the starting state. That top wasn't tested for a second unstable direction, so a lower way may lie beside it. The polarisation is half the charge that a reversal moves along c, by Berry phases. Those phases, and the images' and the reversed state's energies, are at (¼, ¼, ¼). The steepest slope is the field along c at which the band's own path would run downhill throughout. Nothing is relaxed in a field, so it only estimates the intrinsic coercive field. Real films switch by nuclei and moving walls, at lower fields. The free path holds no atoms, and its barrier depends on the cell's size. It was searched with PET-MAD, on which its way between the saddles rests. The other methods have only the saddle that is highest in the main one.", "known_errors": ["The checks against measurements give mean differences, for r²SCAN+rVV10 unless another method is named. Our marks were set beforehand. A value's is in brackets, and changes between compositions or stresses have to be within 50% of their size, with 80% going the right way.", "The polarisation by the tetragonal route, against spontaneous ones inferred from Y-doped HfO2 films: 12% off on 3 values (mark 20%). This met our marks.", "That polarisation, against √3 times the remanent one of (111) HfO2 films with Ce, Y or Zr: 2.1 times as large on 5 values (mark 20%); the changes are 46% off; 2 of 2 go the right way. This missed our marks. A remanent value counts only the part of a film that is polar and switches.", "The steepest slope of a uniform reversal's energy against its polarisation, on the route where it's least, against the coercive fields along c of (111) HfO2 films with Ce, Y or Zr: 7.7 times as large on 5 values (mark 50%). This missed our marks. Films switch by nuclei and moving walls.", "Barriers have no measured values. Other dopants weren't checked, nor the effects of vacancies or strain.", "VASP's r²SCAN+rVV10 differs by 4% on 22 barriers (of 74 meV per formula unit on average).", "In undoped crystals, on 24 barriers (of 106 meV per formula unit on average), the differences from the RPA are 5% for r²SCAN+rVV10, 7% for r²SCAN, 5% for PBEsol, 9% for LDA and 12% for HSE06.", "The free path is searched twice, the second time harder, and the lower sound one is kept. ", "Our DFT code warns that the Berry phases' mesh is coarse, but 2×2×4 k-points changed 15 polarisations by 0.3% at most.", "Another quasi-random arrangement of the dopants changed 48 uniform barriers by 11% on average, and 37 meV per formula unit at most."], "starting_state": {"r²SCAN+rVV10": {"a_b_c_A": [5.279, 5.069, 5.105], "volume_per_cation_site_A3": 34.15, "by_element": {"Gd": {"coordination": 6.4, "bond_A": 2.296, "bader_charge_e": 2.2}, "Zr": {"coordination": 6.7, "bond_A": 2.145, "bader_charge_e": 2.69}, "Hf": {"coordination": 6.6, "bond_A": 2.126, "bader_charge_e": 2.72}, "O": {"coordination": 3.4, "bond_A": 2.145, "bader_charge_e": -1.35}}, "mean_anion_shifts_from_fluorite_A": {"tetragonal_along_a": 0.347, "polar_along_c": 0.274, "antipolar_along_c": 0.269}}, "gap_eV": {"r²SCAN+rVV10": 3.78, "HSE06": 4.88}}, "uniform_reversal": {"by the tetragonal structure": {"motion": "The threefold oxygens go back through their fluorite sites, and the same layers end polar.", "barrier_meV_per_formula_unit": {"r²SCAN+rVV10": 39.5, "r²SCAN": 39.4, "PBEsol": 37.2, "HSE06": 37.9}, "polarisation_uC_per_cm2": {"r²SCAN+rVV10": 48.3, "r²SCAN": 46.5, "PBEsol": 48.9, "LDA": 50.6}, "steepest_slope_as_a_field_there_and_back_MV_per_cm": {"r²SCAN+rVV10": [8.9, 6.2], "r²SCAN": [9.0, 6.2], "PBEsol": [8.6, 6.3], "LDA": [8.0, 7.0]}, "reversed_state's_energy_meV_per_formula_unit": {"r²SCAN+rVV10": 20.2, "r²SCAN": 19.6, "PBEsol": 17.8, "LDA": 17.7}, "r²SCAN+rVV10": {"tetragonal_minimum": "yes", "anions'_mean_travel_against_the_cations_A": 0.532, "effective_charge_of_an_anion_over_that_travel_e": -1.97, "images": {"charge_switched_uC_per_cm2": [0.0, 6.3, 12.5, 18.9, 25.6, 35.6, 45.9, 57.2, 66.6, 74.2, 82.9, 90.1, 96.7], "energy_meV_per_formula_unit": [0.0, 5.3, 16.6, 26.6, 30.1, 24.1, 17.8, 24.8, 35.6, 39.4, 34.2, 24.8, 20.2], "largest_force_left_eV_per_A": 0.08}}, "top": {"r²SCAN+rVV10": {"a_b_c_A": [5.241, 5.102, 5.111], "volume_per_cation_site_A3": 34.16, "by_element": {"Gd": {"coordination": 6.8, "bond_A": 2.298, "bader_charge_e": 2.2}, "Zr": {"coordination": 6.4, "bond_A": 2.141, "bader_charge_e": 2.69}, "Hf": {"coordination": 6.3, "bond_A": 2.123, "bader_charge_e": 2.73}, "O": {"coordination": 3.3, "bond_A": 2.144, "bader_charge_e": -1.36}}, "mean_anion_shifts_from_fluorite_A": {"tetragonal_along_a": 0.29, "polar_along_c": -0.128, "antipolar_along_c": -0.103}}, "gap_eV": {"r²SCAN+rVV10": 4.07, "HSE06": 5.18}}}, "with the layers changing roles": {"motion": "The spacer layers turn polar as the polar ones turn into spacers. Halfway is the Pbcn structure, or the tetragonal one where the antipolar shift vanishes.", "barrier_meV_per_formula_unit": {"r²SCAN+rVV10": 38.4, "r²SCAN": 37.3, "HSE06": 36.8}, "polarisation_uC_per_cm2": {"r²SCAN+rVV10": 47.9, "r²SCAN": 45.7, "PBEsol": 48.4, "LDA": 50.3}, "steepest_slope_as_a_field_there_and_back_MV_per_cm": {"r²SCAN": [8.6, 6.2], "LDA": [7.9, 5.8]}, "reversed_state's_energy_meV_per_formula_unit": {"r²SCAN+rVV10": 17.4, "r²SCAN": 16.1, "PBEsol": 17.1, "LDA": 18.5}, "no_field": "In r²SCAN+rVV10 and PBEsol the band takes another way, or is too irregular for one.", "antipolar_shift_near_halfway_A": {"r²SCAN+rVV10": 0.02, "r²SCAN": 0.02, "PBEsol": 0.02, "LDA": 0.01}, "r²SCAN+rVV10": {"anions'_mean_travel_against_the_cations_A": 0.528, "effective_charge_of_an_anion_over_that_travel_e": -1.96, "images": {"charge_switched_uC_per_cm2": [0.0, 4.0, 6.6, 0.4, 5.6, 8.6, 12.8, 18.3, 28.1, 50.5, 71.8, 85.8, 95.8], "energy_meV_per_formula_unit": [0.0, 2.2, 6.3, 0.1, 4.3, 8.8, 16.7, 26.2, 33.0, 25.0, 38.4, 26.9, 17.4], "largest_force_left_eV_per_A": 0.08}}, "top": {"r²SCAN+rVV10": {"a_b_c_A": [5.245, 5.105, 5.106], "volume_per_cation_site_A3": 34.18, "by_element": {"Gd": {"coordination": 6.9, "bond_A": 2.307, "bader_charge_e": 2.2}, "Zr": {"coordination": 6.4, "bond_A": 2.141, "bader_charge_e": 2.69}, "Hf": {"coordination": 6.2, "bond_A": 2.117, "bader_charge_e": 2.72}, "O": {"coordination": 3.2, "bond_A": 2.143, "bader_charge_e": -1.36}}, "mean_anion_shifts_from_fluorite_A": {"tetragonal_along_a": 0.291, "polar_along_c": -0.114, "antipolar_along_c": 0.113}}, "gap_eV": {"r²SCAN+rVV10": 4.05, "HSE06": 5.15}}}, "across the cation planes": {"motion": "The threefold oxygens go on through a plane of cations, by the Pbcm structure. That moves charge the opposite way to the other two routes.", "barrier_meV_per_formula_unit": {"r²SCAN+rVV10": 135.0, "r²SCAN": 146.2, "PBEsol": 137.6, "LDA": 135.6, "HSE06": 164.8}, "polarisation_uC_per_cm2": {"r²SCAN+rVV10": 65.8, "r²SCAN": 67.2, "PBEsol": 65.9, "LDA": 66.0}, "steepest_slope_as_a_field_there_and_back_MV_per_cm": {"r²SCAN+rVV10": [16.0, 15.1], "r²SCAN": [16.6, 16.1], "PBEsol": [16.4, 15.7], "LDA": [16.7, 15.9]}, "reversed_state's_energy_meV_per_formula_unit": {"r²SCAN+rVV10": 3.5, "r²SCAN": 3.7, "PBEsol": 3.0, "LDA": 3.0}, "r²SCAN+rVV10": {"anions'_mean_travel_against_the_cations_A": 0.706, "effective_charge_of_an_anion_over_that_travel_e": -2.02, "images": {"charge_switched_uC_per_cm2": [0.0, 7.6, 17.3, 30.1, 47.0, 65.8, 84.0, 100.0, 113.5, 123.8, 131.6], "energy_meV_per_formula_unit": [0.0, 7.4, 77.1, 117.4, 134.9, 119.4, 80.1, 37.2, 11.0, 3.5], "largest_force_left_eV_per_A": 0.08}}, "top": {"r²SCAN+rVV10": {"a_b_c_A": [5.307, 5.016, 5.02], "volume_per_cation_site_A3": 33.41, "by_element": {"Gd": {"coordination": 6.4, "bond_A": 2.313, "bader_charge_e": 2.19}, "Zr": {"coordination": 6.1, "bond_A": 2.129, "bader_charge_e": 2.67}, "Hf": {"coordination": 6.1, "bond_A": 2.107, "bader_charge_e": 2.71}, "O": {"coordination": 3.1, "bond_A": 2.118, "bader_charge_e": -1.35}}, "mean_anion_shifts_from_fluorite_A": {"tetragonal_along_a": 0.356, "polar_along_c": 0.617, "antipolar_along_c": 0.617}}, "gap_eV": {"r²SCAN+rVV10": 3.82, "HSE06": 4.85}}}}, "easiest_uniform_route": {"r²SCAN+rVV10": "with the layers changing roles or by the tetragonal structure (within 2 meV)", "r²SCAN": "with the layers changing roles", "HSE06": "with the layers changing roles or by the tetragonal structure (within 2 meV)"}, "lowest_free_path_found": {"search": "PET-MAD relaxed 14 paths, towards 3 reversed states. The one that was kept, by its r²SCAN+rVV10 top, began as the route with the layers changing roles, taken as a moving front. It has 2 high summits in PET-MAD, of which r²SCAN+rVV10 refined 1.", "barrier_meV_per_formula_unit": {"r²SCAN+rVV10": 33.1, "r²SCAN": 32.4, "PBEsol": 31.9, "LDA": 28.7, "HSE06": 31.5}, "r²SCAN+rVV10": {"barrier_eV_per_cell": 1.06, "barrier_over_the_lowest_uniform_one": 0.86, "rows_of_oxygen_at_the_top": {"under a fifth of the way": 0, "on their way": 8, "over four fifths of the way": 8}}, "top": {"r²SCAN+rVV10": {"a_b_c_A": [5.243, 5.104, 5.109], "volume_per_cation_site_A3": 34.18, "by_element": {"Gd": {"coordination": 6.9, "bond_A": 2.318, "bader_charge_e": 2.21}, "Zr": {"coordination": 6.4, "bond_A": 2.141, "bader_charge_e": 2.69}, "Hf": {"coordination": 6.3, "bond_A": 2.118, "bader_charge_e": 2.72}, "O": {"coordination": 3.3, "bond_A": 2.143, "bader_charge_e": -1.35}}, "mean_anion_shifts_from_fluorite_A": {"tetragonal_along_a": 0.293, "polar_along_c": -0.11, "antipolar_along_c": 0.121}}, "gap_eV": {"r²SCAN+rVV10": 4.11, "HSE06": 5.21}}}, "changes": {"from": "Hf0.25Zr0.75O2, stress-free", "the barrier to uniform reversal by the tetragonal structure, in meV per formula unit": {"r²SCAN+rVV10": -12.1, "r²SCAN": -11.1, "PBEsol": -12.7, "HSE06": -11.9, "methods_agree_on_the_sign": "yes"}, "the barrier to uniform reversal with the layers changing roles, in meV per formula unit": "Not compared, as the two cases' bands pass by different structures halfway.", "the barrier to uniform reversal across the cation planes, in meV per formula unit": {"r²SCAN+rVV10": -3.6, "r²SCAN": -5.8, "PBEsol": -6.0, "LDA": -3.9, "HSE06": -7.8, "methods_agree_on_the_sign": "yes"}, "the barrier on the lowest free path found, in meV per formula unit": {"r²SCAN+rVV10": -18.0, "r²SCAN": -17.7, "PBEsol": -17.4, "LDA": -17.0, "HSE06": -17.9, "methods_agree_on_the_sign": "yes", "note": "The two paths lead to different reversed states, by different routes, which the methods can rank differently. The two paths differ in kind, as only one has its rows in step at its top."}, "the polarisation that reverses by the tetragonal structure, in μC/cm²": {"r²SCAN+rVV10": -5.4, "r²SCAN": -5.3, "PBEsol": -5.5, "LDA": -5.9, "methods_agree_on_the_sign": "yes"}, "the polarisation that reverses across the cation planes, in μC/cm²": {"r²SCAN+rVV10": -1.1, "r²SCAN": -1.0, "PBEsol": -0.7, "LDA": -0.4, "methods_agree_on_the_sign": "yes"}}, "r²SCAN+rVV10_structure_at_the_top_with_the_layers_changing_roles": {"cell_A": [[10.49, 0.0, 0.0], [0.0, 10.21, 0.0], [0.0, 0.0, 10.212]], "fractional_positions": {"Gd": "0.9995 0.9960 0.0262; 0.2424 0.5029 0.2735", "Zr": "0.0089 0.9959 0.5264; 0.9924 0.2519 0.2779; 0.0022 0.5013 0.0221; 0.0130 0.4907 0.5254; 0.9889 0.7512 0.2753; 0.9928 0.7520 0.7714; 0.2396 0.9948 0.2836; 0.2431 0.9922 0.7748; 0.2370 0.2337 0.0059; 0.2638 0.2541 0.5254; 0.2425 0.5009 0.7777; 0.2550 0.7600 0.0318; 0.5021 0.0116 0.0271; 0.5139 0.9980 0.5308; 0.5093 0.4962 0.5257; 0.4943 0.7571 0.2785; 0.4902 0.7623 0.7792; 0.7428 0.0014 0.2746; 0.7619 0.2525 0.5273; 0.7345 0.5000 0.2725; 0.7458 0.4960 0.7729; 0.7549 0.7535 0.0202; 0.7610 0.7533 0.5237", "Hf": "0.9953 0.2588 0.7763; 0.2640 0.7561 0.5288; 0.5023 0.2458 0.2798; 0.4922 0.2619 0.7834; 0.5085 0.5169 0.0134; 0.7452 0.9920 0.7778; 0.7576 0.2483 0.0175", "O": "0.1583 0.1133 0.1376; 0.0857 0.1067 0.3765; 0.1751 0.1057 0.6224; 0.1075 0.1268 0.8792; 0.1013 0.3633 0.1422; 0.1410 0.3581 0.4062; 0.1103 0.3663 0.6527; 0.1408 0.3724 0.8960; 0.1513 0.6130 0.1103; 0.0827 0.6112 0.3790; 0.1699 0.6104 0.6246; 0.0851 0.6064 0.8667; 0.1113 0.8592 0.1579; 0.1480 0.8667 0.4068; 0.1076 0.8677 0.6508; 0.1442 0.8632 0.8947; 0.4019 0.1713 0.1220; 0.3424 0.1411 0.3771; 0.4270 0.1457 0.6307; 0.3500 0.1335 0.8755; 0.4006 0.3819 0.3895; 0.3595 0.3866 0.6509; 0.3878 0.3838 0.9154; 0.4013 0.6333 0.1335; 0.3431 0.6542 0.3840; 0.4200 0.6425 0.6308; 0.3450 0.6391 0.8829; 0.3548 0.8933 0.1492; 0.3992 0.8908 0.4014; 0.3604 0.8853 0.6517; 0.3919 0.8875 0.9026; 0.6467 0.1326 0.1396; 0.5933 0.1083 0.3833; 0.6762 0.1031 0.6264; 0.5994 0.1268 0.8836; 0.5644 0.3909 0.1540; 0.6489 0.3617 0.3940; 0.6072 0.3614 0.6479; 0.6406 0.3784 0.9005; 0.6515 0.6252 0.1302; 0.5841 0.6097 0.3780; 0.6697 0.6025 0.6213; 0.5992 0.6270 0.8772; 0.5968 0.8849 0.1510; 0.6478 0.8655 0.3975; 0.6101 0.8637 0.6519; 0.6375 0.8804 0.9039; 0.8919 0.1458 0.1390; 0.8408 0.1360 0.3856; 0.9250 0.1448 0.6291; 0.8474 0.1311 0.8804; 0.8360 0.3881 0.1424; 0.8953 0.3844 0.3986; 0.8608 0.3833 0.6519; 0.8918 0.3737 0.9006; 0.9056 0.6408 0.1259; 0.8306 0.6420 0.3712; 0.9168 0.6412 0.6214; 0.8428 0.6279 0.8820; 0.8454 0.8785 0.1522; 0.8975 0.8820 0.3999; 0.8573 0.8866 0.6469; 0.8826 0.8700 0.8907"}}, "run_times": ["tighter r²SCAN+rVV10 relaxations of the phases in our DFT code, 12 runs (95 atoms): 51 to 119 s each on 8 vCPUs (AMD EPYC 9755, Intel Xeon 6975P-C).", "one route's r²SCAN+rVV10 relaxations and elastic bands in our DFT code, with starts and steps from PET-MAD, 3 runs (95 atoms): 1,110 to 1,344 s each on 8 vCPUs (AMD EPYC 9755).", "a search for paths with PET-MAD, and its r²SCAN+rVV10 saddles in our DFT code, 2 runs (95 atoms): 1,240 to 1,920 s each on 16 vCPUs (AMD EPYC 9755).", "r²SCAN+rVV10 single points in our DFT code, with a search for lower electronic states and Bader charges (95 atoms): 1,999 s on 8 vCPUs (AMD EPYC 9755).", "the phases, bands and saddle relaxed again in r²SCAN, in our DFT code, with steps from PET-MAD (95 atoms): 2,164 s on 8 vCPUs (AMD EPYC 9755).", "tighter r²SCAN relaxations of the phases in our DFT code (95 atoms): 256 s on 8 vCPUs (AMD EPYC 9755).", "r²SCAN single points in our DFT code, with a search for lower electronic states (95 atoms): 770 s on 8 vCPUs (AMD EPYC 9755).", "the phases, bands and saddle relaxed again in PBEsol, in our DFT code, with steps from PET-MAD (95 atoms): 1,175 s on 8 vCPUs (AMD EPYC 9755).", "tighter PBEsol relaxations of the phases in our DFT code (95 atoms): 179 s on 8 vCPUs (AMD EPYC 9755).", "PBEsol single points in our DFT code, with a search for lower electronic states (95 atoms): 468 s on 8 vCPUs (AMD EPYC 9755).", "the phases, bands and saddle relaxed again in LDA, in our DFT code, with steps from PET-MAD (95 atoms): 2,564 s on 8 vCPUs (AMD EPYC 9755).", "tighter LDA relaxations of the phases in our DFT code (95 atoms): 161 s on 8 vCPUs (AMD EPYC 9755).", "LDA single points in our DFT code, with a search for lower electronic states (95 atoms): 422 s on 8 vCPUs (AMD EPYC 9755).", "HSE06 single points in our DFT code, with a search for lower electronic states (95 atoms): 66 s on one H100.", "r²SCAN+rVV10 single points in our DFT code, with a search for lower electronic states and Berry phases (95 atoms): 2,021 s on 8 vCPUs (AMD EPYC 9755).", "r²SCAN single points in our DFT code, with a search for lower electronic states and Berry phases (95 atoms): 2,207 s on 8 vCPUs (AMD EPYC 9755).", "PBEsol single points in our DFT code, with a search for lower electronic states and Berry phases (95 atoms): 1,556 s on 8 vCPUs (AMD EPYC 9755).", "LDA single points in our DFT code, with a search for lower electronic states and Berry phases (95 atoms): 1,485 s on 8 vCPUs (AMD EPYC 9755).", "r²SCAN+rVV10 single points in our DFT code, with a search for lower electronic states, 2 runs (95 atoms): 290 to 293 s each on 8 vCPUs (AMD EPYC 9755)."]}